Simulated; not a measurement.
{"formula": "Cs2SeBr4", "space_group": "I4/mmm", "property": "relaxed structure and formation energy", "method": {"name": "r²SCAN+rVV10", "program": "dft"}, "notes": ["A learned potential took the relaxation's first steps, and DFT finished it. No distortion of lower symmetry was looked for, except any that an order of spins or orbitals brings, so the crystal may be unstable against one.", "The hull is built from a list of measured and predicted phases of these elements, in the same method. Most of those were relaxed by a learned potential and then loosely by DFT, which in a few left the potential's cell as it was.", "The formation energy is relative to bcc Cs, trigonal Se and solid Br₂.", "Our list of phases has no other structure of this formula, so none was compared.", "The gap of a halide in r²SCAN+rVV10 is typically 25 to 35% too narrow, by our tests."], "structure": {"cell": {"a": 7.716, "c": 9.686}, "sites": [["Cs", "4d", 0, 0.5, 0.25], ["Se", "2a", 0, 0, 0], ["Br", "8h", 0.2402, 0.2402, 0]], "relaxed_in": "r²SCAN+rVV10", "before_relaxation": {"source": "a calculated one from the Alexandria database", "space_group": "I4/mmm", "cell": {"a": 8.02, "c": 9.922}, "sites": [["Cs", "4d", 0, 0.5, 0.25], ["Se", "2a", 0, 0, 0], ["Br", "8h", 0.2325, 0.2325, 0]]}}, "values": {"formation_energy_eV_per_atom": -1.243, "energy_above_hull_meV_per_atom": 59, "cohesive_energy_eV_per_atom": 2.7, "band_gap_eV": 2.07, "gap_is_direct": false, "least_direct_gap_eV": 2.13, "density_g_per_cm3": 3.83, "volume_Å3_per_atom": 41.19, "magnetic_order": "none", "dimensions_of_bonding": 3, "is_polar": false, "nearest_neighbours_Å": {"Se–Br": 2.62, "Cs–Br": 3.65}, "neighbours": {"Cs": "8 Br at 3.65 Å [distorted CsBr₈ cube]", "Se": "4 Br at 2.62 Å [SeBr₄ square]", "Br": "1 Se at 2.62 Å and 4 Cs at 3.65 Å"}, "lowest_mixture_of_other_formulas": [{"formula": "Cs2SeBr6", "space_group": "Fm-3m", "share_of_atoms": 0.643, "formation_energy_eV_per_atom": -1.111, "structure_is_by_analogy": true}, {"formula": "CsBr", "space_group": "Pm-3m", "share_of_atoms": 0.286, "formation_energy_eV_per_atom": -2.06, "structure_is_from": "the Materials Project"}, {"formula": "Se", "share_of_atoms": 0.071}], "energy_above_that_mixture_meV_per_atom": 59}, "notes_on_the_results": {"notes": ["The relaxed crystal is itself among the listed phases, one from Alexandria.", "No moments survive from a start with parallel spins.", "The band gap is indirect, from the zone-boundary point k = (0.5, 0.5, 0.5) to a point near k = (0.51, 0, 0). The least direct gap lies at a point near k = (0.51, 0, 0). Here k is in the reciprocal axes of the conventional cell."], "on_the_method": {"known_error": "On compounds with a large volume per atom in our tests, it missed measured formation enthalpies by 0.06 eV per atom and volumes by 1.7% on average. Its competing phases and elements may have used any of our builds. Put on one zero, their energies agreed within 0.13 meV per atom in nine of ten, but about one magnetic run in fifty ended in another state."}}, "run_times": {"relaxation_and_ground_state": ["The learned potential PET-MAD, first guess at the structure, which DFT may not use (7 atoms): 10 s on 4 vCPUs (AMD EPYC).", "r²SCAN+rVV10 single point (7 atoms, 3×3×3 k-mesh, spin-polarised): 9 s on 4 vCPUs (AMD EPYC).", "r²SCAN+rVV10 relaxation (7 atoms, 3×3×3 k-mesh, 6 steps): 14 s on 4 vCPUs (AMD EPYC).", "r²SCAN+rVV10 relaxation (7 atoms, 5×5×5 k-mesh, 5 steps): 7 s on 16 vCPUs (AMD EPYC).", "r²SCAN+rVV10 single point with band energies, 2 runs (7 atoms, 45 k-points): 6 s (bands at 20 k-points) and 15 s (bands at 39 k-points) on 4 vCPUs (AMD EPYC).", "Together these used 5.5 vCPU-minutes."]}}